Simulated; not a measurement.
{"formula": "AlPS4", "space_group": "P222", "property": "electric field gradients and quadrupole couplings", "method": {"name": "r²SCAN+rVV10", "program": "dft", "known_error": "In our tests on 74 crystals, 83 quadrupole couplings of various elements lay typically 10% from the measured ones, and within 25% four times in five, though small ones can be far off."}, "notes": ["The gradients are for atoms at rest. Vzz is the tensor's principal value of largest size. A coupling is the size of eQVzz/h, for the isotope's tabulated quadrupole moment Q (Stone, IAEA, INDC(NDS)-0833, 2021). A site's number counts its element's sites in the structure's order.", "The remaining notes are on the crystal's structure and ground state.", "A real form can lie above another if it is made at high pressure or temperature. DFT can also misrank two forms, as r²SCAN puts rutile above anatase, and hcp Co above bcc.", "The gap in r²SCAN+rVV10 is typically 20 to 30% too narrow, by our tests."], "caution": "The crystal's structure or ground state is in some doubt; see the notes after the results.", "values": {"sites": {"Al1": {"Vzz_1e21_V_per_m2": -1.22, "asymmetry": 0.34, "Vzz_axis": "along a", "isotope": "27Al", "quadrupole_coupling_size_MHz": 4.31, "highest_NQR_line_MHz": 1.26}, "Al2": {"Vzz_1e21_V_per_m2": -1.2, "asymmetry": 0.47, "Vzz_axis": "along b", "isotope": "27Al", "quadrupole_coupling_size_MHz": 4.24, "highest_NQR_line_MHz": 1.22}, "P1": {"Vzz_1e21_V_per_m2": 0.42, "asymmetry": 0.02}, "P2": {"Vzz_1e21_V_per_m2": -0.45, "asymmetry": 0.77}, "S1": {"Vzz_1e21_V_per_m2": 18.3, "asymmetry": 0.44, "isotope": "33S", "quadrupole_coupling_size_MHz": 30.7, "highest_NQR_line_MHz": 15.8}, "S2": {"Vzz_1e21_V_per_m2": 18.2, "asymmetry": 0.53, "isotope": "33S", "quadrupole_coupling_size_MHz": 30.5, "highest_NQR_line_MHz": 16.0}}}, "structure": {"cell": {"a": 5.639, "b": 5.643, "c": 9.51}, "sites": [["Al", "1a", 0, 0, 0], ["Al", "1f", 0.5, 0, 0.5], ["P", "1b", 0.5, 0, 0], ["P", "1h", 0.5, 0.5, 0.5], ["S", "4u", 0.275, 0.2076, 0.8816], ["S", "4u", 0.2889, 0.2761, 0.3838]], "relaxed_in": "r²SCAN+rVV10", "starting_structure": "a measured one from the Crystallography Open Database"}, "ground_state": {"method": "r²SCAN+rVV10", "program": "dft", "energy_above_hull_meV_per_atom": 23, "magnetic_order": "none"}, "notes_on_the_results": {"notes": ["By Löwdin's projections, Al1's p orbital along the axis of Vzz holds 0.50 electrons, and the two across it 0.53 each on average; Al2's p orbital along the axis of Vzz holds 0.50 electrons, and the two across it 0.53 each on average. These counts move charge from anions to cations, so they compare only between sites with like neighbours, and to about 0.03 electron. In our tests an imbalance of under 0.2 electron followed the gradient poorly.", "The remaining notes are on the crystal's structure and ground state.", "Its volume ends 5% larger than in the measured structure from which it began, which is beyond the usual error.", "The crystal lies 23 meV per atom above another structure of this formula, one built by analogy with a form of GaPS₄, in space group P2_1/c."]}, "run_times": {"this_property": ["r²SCAN+rVV10 single point with electric field gradients (12 atoms, 120 k-points): 13 s on 4 vCPUs (AMD EPYC).", "r²SCAN+rVV10 single point (12 atoms, 120 k-points): 22 s on 4 vCPUs (AMD EPYC).", "Together these used 2.3 vCPU-minutes."]}}